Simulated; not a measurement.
{"material": "amorphous SiO₂/largely crystalline HfO₂ with an oxide layer of 75% Ba and 25% Ge", "family": "dipole layers between amorphous silica and largely crystalline hafnia", "design": {"dopant": "Ba", "codopant": "Ge", "share": 25}, "added_cations_1e14_per_cm2": {"Ba": 5.44, "Ge": 1.81}, "method": "Learned potentials made this structure. NEP89 quenched the two films, and PET-MAD relaxed them, and then, with every mass set to 25 u, melted the middle of the stack at 5000 K, held it at 3200 K for 4.5 ps, cooled it to 1400 K in 9 ps and then to 100 K, and relaxed it. r²SCAN at 500 eV (PAW, Γ point, dipole correction) then relaxed it for up to 12 steps, towards 0.12 eV/Å. Atoms tagged 0 stayed where the potentials put them, and those tagged 2 moved as one body. The undoped stacks' and crystalline oxides' values were calculated beforehand in the DFT code, with the same PAW files. A threshold shift is the vacuum step of a blank, which is the same stack with a layer of HfO₂, less this stack's.", "check_against_measurements": "This method missed its check: for six elements, differences between mean shifts were 0.32 V off, where 0.25 was allowed and predicting no change gives 0.44. That supports a large change's direction, and not its size. The other quantities are unchecked. No measured shift was compared for Ba. No measured shift was compared for Ge.", "limits": "There is no silicon channel, gate metal or fixed charge, and the layer was put at the interface by hand. The potentials have no explicit long-range electrostatics. PET-MAD's energies favour large dipoles more than r²SCAN's do, so it probably exaggerates differences between layers. The slab's free faces can set its gap. The melt's height is fixed by an assumed volume for each oxide, which the added thickness mostly repeats.", "note": "This is one small glass. Its step scatters from glass to glass by 0.6 to 1.2 V, depending on the layer, so only the mean of many is a prediction. A state's shares are as the DFT code divides it among the atoms, and another division would give other shares.", "zero_of_the_shifts": "The blank only adds HfO₂ to HfO₂, which should shift nothing, yet its vacuum step lies 0.26 ± 0.05 V from that of the stack with no layer, for an unknown cause. So the zero of these shifts is unsure by about that much, and those from the blank were mostly more negative than the measured ones.", "threshold_shift_of_all_cells_V": {"mean": -1.152, "standard_error": 0.093, "cells": 126, "mean_from_the_stack_with_no_layer": -0.889}, "r2SCAN": {"vacuum_step_hafnia_less_silica_eV": -1.369, "slab_gap_eV": 3.57, "highest_filled_state_shares": {"O": 0.95, "Si": 0.04, "Hf": 0.0, "Ba": 0.01, "Ge": 0.0}, "lowest_empty_state_shares": {"O": 0.49, "Si": 0.0, "Hf": 0.27, "Ba": 0.09, "Ge": 0.15}, "threshold_shift_V": 0.403, "largest_force_left_eV_per_angstrom": 0.105, "dopants": {"Ba": {"effective_coordination_number": 4.67, "oxygen_bond_angstrom": 2.68, "share_of_its_oxygens_on_Si": 0.7, "share_of_its_oxygens_on_Hf": 0.44}, "Ge": {"effective_coordination_number": 4.42, "oxygen_bond_angstrom": 1.807, "share_of_its_oxygens_on_Si": 0.0, "share_of_its_oxygens_on_Hf": 0.89}}, "Si_O_Si_bridges": 41, "oxygens_on_one_Si": 14, "O_O_bonds": 0}, "HSE06_on_that_structure": {"vacuum_step_hafnia_less_silica_eV": -1.492, "slab_gap_eV": 4.639}, "structure_from_the_learned_potentials": {"cell_angstrom": [10.5, 10.5, 30.0], "elements": "O Si Si Si O O O Si O O O O O O O Si O O Si Si O O Si O O Si O O Si O Si O Si O Si O O O Si O O O O O Si Si O O O Si O O O O Si O O Si O O O O O Si O Si O Si Si Si O O O O Hf O O O Hf Hf O Hf O Hf Hf O O Hf O O O O Hf O O O O Hf Hf O O O Hf O O Hf O O O O Hf O Hf Hf O O Hf Hf Hf O O O O O O O O O Hf O O Hf Hf Hf Hf O O O O Hf O O O O Ba O O O Ge Ge O O O Ba Ba O O O Ba O Ba Ba", "tags": "000101011001010100111011011100010111100000010000100101010111101011000101121212111112222212121112122222221121222112121211212212111121221211222111111111111111111111", "positions_angstrom": [[7.743, 0.365, 5.793], [9.655, 6.299, 8.411], [7.18, 1.645, 6.668], [9.87, 8.287, 10.822], [1.966, 5.513, 5.995], [2.692, 4.118, 9.867], [10.245, 7.582, 7.626], [0.332, 0.726, 10.178], [1.259, 0.917, 11.568], [6.762, 8.245, 5.598], [7.498, 1.3, 8.246], [9.579, 1.722, 10.418], [8.402, 5.485, 7.761], [6.196, 9.34, 12.66], [0.429, 5.288, 8.333], [8.802, 2.123, 11.796], [3.124, 0.401, 7.019], [3.268, 7.054, 7.757], [8.679, 8.759, 16.955], [2.827, 4.49, 11.434], [6.057, 2.937, 13.673], [9.973, 4.476, 6.041], [5.1, 4.157, 13.367], [10.164, 5.774, 15.768], [5.882, 6.712, 7.586], [0.882, 6.586, 12.71], [8.602, 8.552, 11.815], [7.112, 9.987, 10.299], [1.796, 0.036, 7.889], [5.55, 1.588, 6.468], [4.544, 6.226, 8.344], [9.888, 8.418, 15.908], [3.195, 3.532, 8.436], [9.326, 6.989, 9.875], [3.011, 2.828, 14.954], [2.578, 3.355, 16.431], [10.07, 5.719, 12.662], [1.057, 1.199, 8.784], [6.973, 10.341, 8.795], [4.412, 6.795, 5.459], [4.245, 4.676, 7.961], [9.366, 8.758, 5.607], [4.045, 2.17, 8.544], [4.4, 4.253, 11.837], [7.913, 9.271, 6.187], [8.308, 4.665, 6.364], [7.144, 5.593, 5.56], [2.264, 9.379, 8.934], [10.006, 2.337, 12.965], [2.872, 6.86, 6.179], [5.365, 10.351, 8.437], [4.766, 6.543, 9.891], [7.734, 9.245, 7.836], [1.221, 7.216, 14.206], [6.051, 6.814, 5.974], [1.777, 3.462, 12.092], [7.751, 3.126, 6.338], [7.474, 9.764, 11.856], [7.434, 7.69, 16.959], [1.629, 7.29, 16.912], [10.209, 9.703, 10.1], [1.903, 3.441, 7.424], [0.706, 7.886, 11.654], [0.908, 4.65, 6.901], [2.276, 5.949, 11.987], [0.487, 7.152, 15.723], [0.64, 10.018, 6.918], [0.274, 8.526, 6.427], [4.538, 0.976, 7.586], [1.103, 2.148, 12.673], [1.712, 7.989, 5.789], [8.079, 0.721, 12.358], [3.505, 0.436, 20.327], [2.19, 5.725, 22.72], [9.686, 2.096, 20.361], [10.163, 2.23, 22.513], [3.837, 8.72, 18.435], [2.191, 9.226, 22.723], [4.528, 2.233, 20.576], [4.676, 5.866, 20.457], [5.975, 0.535, 20.887], [9.838, 5.595, 20.372], [5.436, 0.547, 17.312], [3.657, 9.224, 24.12], [6.321, 0.481, 23.018], [7.436, 2.233, 22.721], [4.908, 5.731, 22.536], [6.321, 7.479, 23.019], [3.017, 2.712, 19.008], [4.952, 0.478, 24.493], [9.19, 8.504, 18.508], [7.767, 3.981, 24.537], [10.036, 9.104, 20.329], [6.02, 4.039, 20.792], [8.742, 3.882, 20.615], [7.434, 9.231, 22.723], [1.145, 9.297, 19.008], [3.656, 2.224, 24.12], [8.913, 2.23, 24.101], [10.206, 7.48, 24.468], [7.765, 0.482, 24.536], [10.162, 5.729, 22.513], [3.655, 5.725, 24.118], [4.908, 9.23, 22.537], [0.813, 7.362, 20.67], [1.874, 0.672, 19.137], [2.508, 7.474, 24.537], [8.722, 0.277, 20.075], [2.509, 3.975, 24.536], [4.952, 7.476, 24.493], [1.077, 0.475, 23.001], [3.277, 5.594, 18.904], [7.156, 0.593, 18.681], [1.076, 3.974, 22.998], [5.723, 2.22, 19.008], [2.508, 0.474, 24.541], [7.039, 4.031, 18.995], [8.913, 5.728, 24.101], [2.081, 7.406, 18.933], [0.855, 3.877, 20.862], [10.207, 3.976, 24.469], [4.478, 8.982, 15.639], [10.204, 0.479, 24.469], [4.952, 3.978, 24.494], [6.058, 7.475, 20.889], [4.909, 2.231, 22.537], [2.856, 0.546, 17.366], [6.434, 9.206, 19.089], [4.844, 9.213, 20.383], [3.513, 7.573, 20.547], [2.191, 2.223, 22.722], [7.413, 7.36, 19.097], [1.076, 7.476, 22.998], [8.912, 9.229, 24.101], [4.391, 2.458, 17.299], [7.435, 5.73, 22.721], [8.489, 5.536, 18.757], [8.774, 7.388, 20.654], [7.766, 7.479, 24.535], [6.321, 3.98, 23.019], [10.162, 9.229, 22.513], [4.202, 1.818, 15.361], [0.681, 0.481, 20.902], [0.453, 2.039, 18.838], [4.884, 6.444, 16.105], [1.839, 2.017, 14.134], [7.986, 3.463, 11.669], [3.674, 4.143, 14.246], [4.106, 9.825, 17.055], [2.208, 4.273, 19.681], [0.857, 5.351, 18.916], [5.888, 5.564, 13.609], [8.133, 10.312, 16.977], [6.908, 5.76, 11.02], [0.022, 3.664, 16.94], [5.788, 3.86, 17.169], [5.954, 5.917, 18.857], [8.253, 2.397, 18.571], [8.378, 4.665, 14.089], [3.504, 4.124, 20.944], [6.253, 0.479, 14.624], [3.46, 8.602, 10.792]]}, "structure_after_r2SCAN": {"cell_angstrom": [10.5, 10.5, 30.0], "elements": "O Si Si Si O O O Si O O O O O O O Si O O Si Si O O Si O O Si O O Si O Si O Si O Si O O O Si O O O O O Si Si O O O Si O O O O Si O O Si O O O O O Si O Si O Si Si Si O O O O Hf O O O Hf Hf O Hf O Hf Hf O O Hf O O O O Hf O O O O Hf Hf O O O Hf O O Hf O O O O Hf O Hf Hf O O Hf Hf Hf O O O O O O O O O Hf O O Hf Hf Hf Hf O O O O Hf O O O O Ba O O O Ge Ge O O O Ba Ba O O O Ba O Ba Ba", "tags": "000101011001010100111011011100010111100000010000100101010111101011000101121212111112222212121112122222221121222112121211212212111121221211222111111111111111111111", "positions_angstrom": [[7.743, 0.365, 5.793], [9.655, 6.299, 8.411], [7.18, 1.645, 6.668], [9.849, 8.123, 10.862], [1.966, 5.513, 5.995], [2.65, 4.026, 9.874], [10.245, 7.582, 7.626], [0.326, 0.528, 10.122], [1.229, 0.638, 11.523], [6.762, 8.245, 5.598], [7.498, 1.3, 8.246], [9.514, 1.434, 10.428], [8.402, 5.485, 7.761], [6.095, 9.028, 12.518], [0.429, 5.288, 8.333], [8.715, 1.815, 11.797], [3.124, 0.401, 7.019], [3.268, 7.054, 7.757], [8.413, 7.629, 16.975], [2.729, 4.206, 11.466], [5.896, 2.277, 13.577], [9.973, 4.476, 6.041], [5.016, 3.566, 13.359], [10.203, 4.765, 15.674], [5.882, 6.712, 7.586], [0.709, 6.222, 12.683], [8.556, 8.39, 11.808], [7.142, 9.95, 10.283], [1.796, 0.036, 7.889], [5.55, 1.588, 6.468], [4.544, 6.226, 8.344], [9.65, 7.358, 15.95], [3.195, 3.532, 8.436], [9.303, 6.884, 9.885], [2.962, 2.132, 14.953], [2.527, 2.509, 16.474], [9.846, 5.443, 12.518], [1.057, 1.199, 8.784], [6.973, 10.341, 8.795], [4.412, 6.795, 5.459], [4.245, 4.676, 7.961], [9.366, 8.758, 5.607], [4.045, 2.17, 8.544], [4.278, 3.892, 11.888], [7.913, 9.271, 6.187], [8.308, 4.665, 6.364], [7.144, 5.593, 5.56], [2.264, 9.379, 8.934], [9.931, 2.038, 12.949], [2.872, 6.86, 6.179], [5.365, 10.351, 8.437], [4.765, 6.477, 9.905], [7.734, 9.245, 7.836], [1.045, 6.589, 14.249], [6.051, 6.814, 5.974], [1.701, 3.14, 12.092], [7.751, 3.126, 6.338], [7.398, 9.554, 11.811], [7.219, 6.507, 16.942], [1.49, 6.3, 16.911], [10.25, 9.481, 10.074], [1.903, 3.441, 7.424], [0.618, 7.639, 11.76], [0.908, 4.65, 6.901], [2.135, 5.636, 12.002], [0.368, 6.228, 15.72], [0.64, 10.018, 6.918], [0.274, 8.526, 6.427], [4.538, 0.976, 7.586], [1.02, 1.822, 12.645], [1.712, 7.989, 5.789], [8.008, 0.447, 12.437], [3.239, -0.738, 20.269], [1.926, 4.523, 22.69], [9.445, 0.906, 20.301], [9.9, 1.028, 22.483], [3.594, 7.623, 18.379], [1.927, 8.024, 22.693], [4.236, 1.054, 20.56], [4.44, 4.673, 20.437], [5.716, -0.658, 20.838], [9.601, 4.418, 20.34], [5.174, -0.551, 17.267], [3.393, 8.022, 24.09], [6.057, -0.721, 22.988], [7.172, 1.03, 22.691], [4.645, 4.528, 22.506], [6.057, 6.277, 22.988], [2.74, 1.55, 18.98], [4.688, -0.724, 24.463], [8.926, 7.345, 18.518], [7.503, 2.779, 24.507], [9.781, 7.936, 20.313], [5.772, 2.866, 20.783], [8.511, 2.703, 20.585], [7.17, 8.029, 22.693], [0.884, 8.122, 18.991], [3.393, 1.022, 24.09], [8.65, 1.027, 24.071], [9.942, 6.278, 24.438], [7.502, -0.72, 24.506], [9.898, 4.526, 22.483], [3.392, 4.522, 24.088], [4.644, 8.028, 22.507], [0.566, 6.175, 20.647], [1.615, -0.511, 19.057], [2.245, 6.272, 24.506], [8.46, -0.918, 20.084], [2.245, 2.772, 24.506], [4.688, 6.274, 24.463], [0.813, -0.728, 22.971], [3.039, 4.422, 18.907], [6.866, -0.577, 18.715], [0.813, 2.772, 22.968], [5.448, 1.068, 19.02], [2.244, -0.728, 24.511], [6.826, 2.849, 19.0], [8.65, 4.526, 24.07], [1.857, 6.263, 18.932], [0.608, 2.686, 20.818], [9.943, 2.774, 24.439], [4.253, 7.932, 15.542], [9.94, -0.723, 24.439], [4.688, 2.776, 24.464], [5.804, 6.288, 20.865], [4.646, 1.029, 22.507], [2.594, -0.548, 17.272], [6.171, 8.011, 19.053], [4.586, 8.038, 20.336], [3.275, 6.408, 20.499], [1.928, 1.021, 22.692], [7.174, 6.173, 19.096], [0.812, 6.273, 22.968], [8.649, 8.027, 24.071], [4.178, 1.368, 17.297], [7.172, 4.528, 22.691], [8.265, 4.364, 18.727], [8.523, 6.199, 20.646], [7.503, 6.277, 24.505], [6.057, 2.778, 22.989], [9.898, 8.027, 22.483], [4.027, 0.96, 15.28], [0.433, -0.683, 20.856], [0.186, 0.845, 18.744], [4.695, 5.448, 16.178], [1.707, 1.53, 14.091], [7.872, 3.136, 11.668], [3.638, 3.472, 14.328], [3.854, 8.727, 16.97], [1.962, 3.107, 19.659], [0.622, 4.183, 18.877], [5.812, 4.938, 13.712], [7.84, 9.162, 17.002], [6.86, 5.479, 11.057], [-0.075, 2.588, 16.825], [5.678, 2.655, 17.163], [5.721, 4.726, 18.849], [7.994, 1.182, 18.612], [8.291, 4.217, 14.082], [3.244, 2.938, 20.937], [6.192, -0.165, 14.669], [3.329, 8.421, 10.846]]}, "run_times": ["melt and quench of 2 cells with the learned potential PET-MAD, 64 runs (162 atoms): 2,371 to 5,927 s each on 4 vCPUs (AMD EPYC, Intel Xeon).", "r²SCAN relaxation, 126 runs (162 atoms): 121 to 983 s each on 16 vCPUs (AMD EPYC, Intel Xeon).", "HSE06 single point, 4 runs (162 atoms): 377 to 1,024 s each on 16 vCPUs (AMD EPYC, Intel Xeon).", "r²SCAN relaxation (162 atoms): 635 s on 16 vCPUs (AMD EPYC)."]}